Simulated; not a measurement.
{"formula": "CaHgSn", "space_group": "P6_3/mmc", "property": "orbital make-up of the electronic states", "method": {"name": "r²SCAN, with Löwdin's projections of the states", "program": "our DFT code", "known_error": "In our tests on 61 crystals, our DFT code and VASP agreed within 0.05 eV on a centre and 1 point on a share nine times in ten, but another choice of orbitals often changes a share by 10 to 60% of itself, and typically moves a centre by 0.1 eV, or by 0.3 for an early metal's d and 0.7 for a metal's p."}, "notes": ["Our DFT code projects the states on free atoms' orbitals, made orthogonal by Löwdin's method, and our own script averages over energy, so counts and shares are approximate.", "A shell's centre is the mean energy of the middle 80% of its filled states, over all its element's atoms, and its marks are the means around their 10% and 90% points. Its count includes its share of the bonds, so a formally empty shell has one too.", "Energies are from the Fermi level, and states are counted down to −17 eV. A shell may have gaps between its marks, so its centre is a mean and needn't be a level. Weight in a distant band can pull a mark far out, and the centre too.", "Densities of states are of both spins, and are converged to about 5%, except beside narrow peaks and in dips. Those at the Fermi level are averaged over about 0.1 eV, so beside a steep edge they take in its tail.", "The rest of the states lies in shells that aren't named, such as most elements' outer s, or in no orbital, as between the atoms. Most metals' empty p shells aren't projected on, so their neighbours' counts and shares take in part of that weight.", "The empty d shell of Ca is projected on for the shares, and not for the counts.", "The d shell of Ca is wide enough to take in part of the neighbours' states, so its weight at the Fermi level can be too high.", "These states are calculated without spin–orbit coupling, which would split Hg 5d and Sn 5p.", "The remaining notes are on the crystal's structure and ground state.", "A real form can lie above another if it is made at high pressure or temperature. DFT can also misrank two forms, as r²SCAN puts rutile above anatase, and hcp Co above bcc."], "structure": {"cell": {"a": 4.793, "c": 8.299}, "sites": [["Ca", "2a", 0, 0, 0], ["Hg", "2c", "1/3", "2/3", 0.25], ["Sn", "2d", "1/3", "2/3", 0.75]], "relaxed_in": "r²SCAN", "starting_structure": "a calculated one from the Materials Project"}, "values": {"filled_shells": {"Hg 5d": {"electrons_per_atom": 9.9, "centre_eV": -8.19, "lower_mark_eV": -8.8, "upper_mark_eV": -7.6}, "Sn 5s": {"electrons_per_atom": 1.7, "centre_eV": -7.73, "lower_mark_eV": -9.7, "upper_mark_eV": -3.8}, "Sn 5p": {"electrons_per_atom": 4.1, "centre_eV": -2.37, "lower_mark_eV": -6.3, "upper_mark_eV": -0.6}}, "states_at_the_fermi_level_per_eV_per_atom": 0.17, "mean_states_per_eV_per_atom_in_ranges_from_the_fermi_level": {"−1.5 to 0 eV": 0.38, "−0.3 to 0 eV": 0.16, "0 to 0.3 eV": 0.16, "0 to 1.5 eV": 0.47}, "shares_at_the_fermi_level_percent": {"Sn 5p": 41, "Ca 3d": 28, "Sn 5s": 4, "Hg 5d": 3, "the rest": 24}, "states_at_the_fermi_level_per_eV_per_atom_of_its_element": {"Ca 3d": 0.14, "Hg 5d": 0.013, "Sn 5s": 0.023, "Sn 5p": 0.21}}, "ground_state": {"method": "r²SCAN", "program": "our DFT code", "energy_above_hull_meV_per_atom": 75, "magnetic_order": "none"}, "notes_on_the_results": {"notes": ["Within 1.5 eV of the Fermi level the density of states, per eV and atom and averaged over about 0.1 eV, is highest (0.71) at +0.95 eV. Within 1.5 eV of the Fermi level it is lowest (0.13) at +0.05 eV.", "The remaining notes are on the crystal's structure and ground state.", "The crystal lies 75 meV per atom above another structure of this formula, one from the Materials Project in space group P6_3mc."]}, "run_times": {"this_property": ["Our DFT code, r²SCAN single point with density of states, 2 runs (6 atoms, 405 k-points, 2,048-point k-mesh for the density of states): 28 to 30 s each on 4 vCPUs (AMD EPYC).", "Of these, the runs added for the analysis of the shells (methods run: r²SCAN) used 1.9 vCPU-minutes.", "Of these, the runs added for the analysis of the Fermi level (methods run: r²SCAN) used 2.0 vCPU-minutes.", "A calculation may also rest on runs that weren't added for it."]}}